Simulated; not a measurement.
{"formula": "Ti6FeAl2", "space_group": "P-62m", "property": "Bader charges", "method": {"name": "r²SCAN, with Bader's analysis of the density", "program": "our DFT code", "known_error": "In our tests on over 100 crystals, our DFT code's and VASP's mean charges of an element differed by 0.01 e in the median, and by about 0.3 e at most, in perchlorates, where our DFT code's match a calculation with all the electrons."}, "notes": ["Sites are numbered by element in the order of the structure's list, and are given only where an element's atoms differ by 0.05 e or more.", "A Bader charge is not an oxidation state: in a salt it's usually smaller, and in an alloy it also counts how the atoms share the space.", "Our own script averages the atoms' charges, and gives any maximum of the density on a bond between two like atoms of a non-metal or metalloid to those atoms.", "Electrons between the atoms, as in an electride, count as an atom's unless the density has a maximum there.", "The remaining notes are on the crystal's structure and ground state.", "r²SCAN puts the magnetic metals Cr, Fe and Co too low in energy beside many of their compounds, so one that has been made can seem unstable, most of all where that element is among its competing phases."], "caution": "The crystal's structure or ground state is in some doubt; see the notes after the results.", "values": {"mean_charges_e": {"Ti": 0.89, "Fe": -2.3, "Al": -1.52}, "charges_of_unlike_sites_e": {"Ti1": 0.83, "Ti2": 0.95}, "mean_basin_volumes_Å3": {"Ti": 13.0, "Fe": 20.8, "Al": 23.2}}, "structure": {"cell": {"a": 7.442, "c": 3.023}, "sites": [["Ti", "3f", 0.3867, 0, 0], ["Ti", "3g", 0.7476, 0, 0.5], ["Fe", "1a", 0, 0, 0], ["Al", "2d", "1/3", "2/3", 0.5]], "relaxed_in": "r²SCAN", "starting_structure": "a calculated one from the Alexandria database"}, "ground_state": {"method": "r²SCAN", "program": "our DFT code", "energy_above_hull_meV_per_atom": 60, "magnetic_order": "antiferromagnetic", "kind_of_order_is_decided_in_this_method": false}, "notes_on_the_results": {"notes": ["The remaining notes are on the crystal's structure and ground state.", "The magnetic order is undecided, since the lowest states are too close to rank with confidence. DFT often gives a metal weak moments that the real one lacks, so this one's may not be real.", "In its magnetic order, a distortion strains the crystal by up to 0.4% and shifts atoms by up to 0.04 Å, which is averaged out in the structure that is given."]}, "run_times": {"this_property": ["Our DFT code, r²SCAN single point with Bader charges (36 atoms, 192 k-points, spin-polarised): 18 min on 16 vCPUs (AMD EPYC)."]}}